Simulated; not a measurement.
{"formula": "Rb3Sn4Br12", "space_group": "Im-3", "property": "optical response and colour of a metal", "method": {"name": "r²SCAN+rVV10", "program": "dft", "known_error": "In our tests on 21 metals, its reflectance near 633 nm missed the measured one by 4 percentage points in the median, but by 19 to 28 in copper, TiN and AuAl₂, and in an earlier test by 38 in VN."}, "notes": ["The spectrum is that of independent particles, without local fields or spin–orbit coupling. The free electrons' damping isn't calculated, but taken as 0.1 eV. The transitions between bands are smeared by 0.1 eV, and their lifetimes, which would smooth peaks and dips, are left out.", "A reflectance is a flat surface's at normal incidence, and the colour is that of its mirror reflection in daylight. They and ε are means over polarisations. The film is free-standing and has that mean ε, and the sunlight is AM1.5G. The sphere is far smaller than the wavelength, and a value for a range is a mean over photon energy.", "The lowest plasmon is taken as the first energy at which ε₁ rises through zero with an ε₂ under 2, or under 5 if that zero is sharp. The strongest peak of energy loss can lie far higher."], "caution": "The crystal's structure or ground state is in some doubt; see the notes after the results.", "values": {"unscreened_plasma_energy_of_free_electrons_eV": 2.02, "lowest_plasmon_eV": 0.93, "interband_onset_eV": 2.27, "width_of_clear_window_above_plasmon_eV": 1.34, "reflectance_percent": {"450 nm": 23, "550 nm": 21, "633 nm": 15, "650 nm": 14}, "permittivity_at_633_nm": {"ε1": 5.2, "ε2": 0.16}, "interband_ε2": {"0.5 eV": 0.25, "0.75 eV": 0.14, "1 eV": 0.08, "1.25 eV": 0.05, "1.5 eV": 0.03, "2 eV": 0.14, "3 eV": 4.8, "5 eV": 3.7}, "colour_CIELAB": {"L*": 52, "a*": -7, "b*": -7, "C*": 9}, "sunlight_absorbed_by_an_opaque_piece_percent": 80, "daylight_through_a_10_nm_film_percent": 81, "absorption_of_a_small_sphere_in_water_um2_per_um3": {"400 to 700 nm": 7.1, "700 to 1350 nm": 1.2}, "mean_interband_ε2_from_800_to_2500_nm": 0.1}, "structure": {"cell": {"a": 11.278}, "sites": [["Rb", "6b", 0, 0.5, 0.5], ["Sn", "8c", 0.25, 0.25, 0.25], ["Br", "24g", 0, 0.2256, 0.2836]], "relaxed_in": "r²SCAN+rVV10", "starting_structure": "a calculated one from the Alexandria database"}, "ground_state": {"method": "r²SCAN+rVV10", "program": "dft", "energy_above_hull_meV_per_atom": 69, "magnetic_order": "none"}, "notes_on_the_results": {"notes": ["With the transitions between bands, the lowest plasmon lies at 0.93 eV, where the mean ε₁ rises through zero and ε₂, with the free electrons' part, is 0.60.", "Up to 8 eV, the mean ε₂ of the transitions between bands has local peaks of 4.9 at 3.1 eV and 3.9 at 5.1 eV. It first reaches 1 at 2.27 eV. It stays under 1 from the plasmon up to 2.27 eV, which is a clear window of 1.34 eV.", "Between 0.5 and 5 eV, a small sphere of it in water absorbs with its most prominent peak at 0.72 eV, where its cross-section for each volume is 60 μm² per μm³ and ε is −3.3 + 1.2i. The sphere's plasmon needs ε₁ near −3.5 and a small ε₂.", "The remaining notes are on the crystal's structure and ground state.", "In our runs, under 1% of the halogen-rich crystals that began from a measured structure were metals without moments. So the real crystal may distort, split its valences or take moments, and have a gap, though HSE06 seldom opened one in such a metal's own structure."]}, "run_times": {"this_property": ["r²SCAN+rVV10 single point with independent-particle optics (19 atoms, 5×5×5 k-mesh, 272 bands, k·p interpolation between the k-points): 24 s on 16 vCPUs (AMD EPYC)."]}}